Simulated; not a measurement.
{"formula": "InSbS", "space_group": "C2/m", "property": "infrared spectrum", "method": {"name": "r²SCAN+rVV10, from the harmonic vibrations at Γ and the Born charges, with the response to a field in r²SCAN", "program": "dft", "known_error": "In our tests of r²SCAN on 200 measured infrared and Raman lines of 41 crystals, half of the frequencies were within 1.6% and nine in ten within 7%, soft ones worst, but no intensity was compared with a measurement."}, "notes": ["By symmetry, the optical modes are 6Ag + 3Bg, seen in Raman spectra alone; and 2Au + 4Bu, seen in infrared spectra alone.", "Only a few kinds of bond are examined in naming a mode's motion, so it may also stretch others.", "The lines are at their harmonic, transverse frequencies. Stability away from Γ wasn't calculated. Intensities are areas, averaged over directions and for a mole of the formula as it's written. A relative one has the largest as 100, and is null where symmetry forbids the line. Brackets give the direction of the field that is absorbed. Only the main shares of the kinetic energy are given.", "The values leave out spin–orbit coupling.", "The remaining notes are on the crystal's structure and ground state.", "Without spin–orbit coupling, a narrow gap in r²SCAN+rVV10 of a compound of Sb, Te, Hg or Tl can be too wide as well as too narrow."], "caution": "Some of these results are doubtful; see the notes after them.", "values": {"infrared_active_lines": 6, "strongest_line_cm-1": 234, "its_intensity_km_per_mol": 331, "total_intensity_km_per_mol": 789, "highest_polar_longitudinal_frequency_cm-1": 287, "lines": [{"frequency_cm-1": 49, "symmetry": "Au (∥ b)", "relative_intensity": 0, "raman_active": false, "kinetic_energy": "Sb 55%, In 38%"}, {"frequency_cm-1": 51, "symmetry": "Bu (⊥ b)", "relative_intensity": 0, "raman_active": false, "kinetic_energy": "Sb 55%, In 36%"}, {"frequency_cm-1": 75, "symmetry": "Ag", "relative_intensity": null, "raman_active": true, "kinetic_energy": "In 85%"}, {"frequency_cm-1": 81, "symmetry": "Bg", "relative_intensity": null, "raman_active": true, "kinetic_energy": "In 89%"}, {"frequency_cm-1": 97, "symmetry": "Ag", "relative_intensity": null, "raman_active": true, "kinetic_energy": "Sb 54%, In 42%"}, {"frequency_cm-1": 155, "symmetry": "Bg", "relative_intensity": null, "raman_active": true, "kinetic_energy": "Sb 100%"}, {"frequency_cm-1": 160, "symmetry": "Bu (⊥ b)", "relative_intensity": 1, "raman_active": false, "kinetic_energy": "Sb 53%, In 24%, S 23%"}, {"frequency_cm-1": 174, "symmetry": "Ag", "relative_intensity": null, "raman_active": true, "kinetic_energy": "Sb 67%, In 25%"}, {"frequency_cm-1": 188, "symmetry": "Ag", "relative_intensity": null, "raman_active": true, "kinetic_energy": "Sb 69%, S 18%"}, {"frequency_cm-1": 217, "symmetry": "Bu (⊥ b)", "relative_intensity": 91, "raman_active": false, "kinetic_energy": "S 70%, In 28%", "motion": "stretches In–S"}, {"frequency_cm-1": 234, "symmetry": "Au (∥ b)", "relative_intensity": 100, "raman_active": false, "kinetic_energy": "S 81%, In 19%", "motion": "stretches In–S"}, {"frequency_cm-1": 240, "symmetry": "Ag", "relative_intensity": null, "raman_active": true, "kinetic_energy": "S 73%, In 19%", "motion": "stretches In–S"}, {"frequency_cm-1": 257, "symmetry": "Bg", "relative_intensity": null, "raman_active": true, "kinetic_energy": "S 89%", "motion": "stretches In–S"}, {"frequency_cm-1": 266, "symmetry": "Bu (⊥ b)", "relative_intensity": 46, "raman_active": false, "kinetic_energy": "S 74%, In 26%", "motion": "stretches In–S"}, {"frequency_cm-1": 280, "symmetry": "Ag", "relative_intensity": null, "raman_active": true, "kinetic_energy": "S 83%, In 16%", "motion": "stretches In–S"}]}, "structure": {"cell": {"a": 12.235, "b": 3.984, "c": 7.87, "beta": 112.81}, "sites": [["In", "4i", 0.176, 0, 0.1063], ["Sb", "4i", 0.1584, 0, 0.448], ["S", "4i", 0.3891, 0, 0.1122]], "relaxed_in": "r²SCAN+rVV10", "starting_structure": "a calculated one from the Alexandria database"}, "ground_state": {"method": "r²SCAN+rVV10", "program": "dft", "energy_above_hull_meV_per_atom": 57, "magnetic_order": "none"}, "notes_on_the_results": {"notes": ["The second strongest line, at 217 cm⁻¹, is 91% as strong as the strongest, so a small error could make them change places.", "The Born charges, as means over directions and each element's atoms, are 2.56 for In, −0.06 for Sb and −2.50 for S. A line's dipole needn't follow from the mean Born charges, since their principal values run from 1.58 to 3.19 for In, from −0.39 to 0.20 for Sb and from −2.92 to −1.73 for S.", "The remaining notes are on the crystal's structure and ground state.", "The crystal lies 57 meV per atom above another structure of this formula, one from our own calculations in space group Pnma."]}, "run_times": {"this_property": ["r²SCAN+rVV10 finite-difference Γ-point phonons with their ground state (6 atoms, 108 k-points): 28 s on 16 vCPUs (AMD EPYC).", "r²SCAN DFPT permittivity and Born charges with their ground state (6 atoms, 108 k-points, further k-points of its own for the field's response): 33 s on 16 vCPUs (AMD EPYC).", "Together these used 16 vCPU-minutes."]}}